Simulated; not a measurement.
{"step": "Rh(MeCp)(chd)* → Rh(chd)* + (MeCp)*", "covered_by": "H*, 20 in the cell, or 11.2 a nm²", "abbreviations": {"MeCp": "methylcyclopentadienyl, C6H7", "chd": "1,3-cyclohexadiene, C6H8"}, "face": "Rh(211)", "about": "Part of a network of reactions for the thermal atomic layer deposition of Rh on itself. The slab was cut from the crystal at rev-vdW-DF2's lattice (a = 3.811 Å), and is 8.4 Å thick, with its lowest 50% of atoms held. It has (111) terraces three atoms wide, between (100) steps. In rev-vdW-DF2's tests of this slab with Cl, CO and an adatom, a finer k-mesh than the energies' moved an energy of adsorption by up to 0.02 eV (1.3%), a wider cell (where the site was the same) by 0.006 eV (0.4%), and more held layers by 0.03 eV (1.7%), where the percentages are of those energies' mean size. The clean slab has no moment in rev-vdW-DF2, but r²SCAN+rVV10 has a magnetic state that is 2 meV an atom lower, which isn't used.", "method": "Plane-wave PAW DFT in our DFT code. rev-vdW-DF2 made the structures and vibrations, from starts that learned potentials proposed, and r²SCAN+rVV10, optB88-vdW and RPBE are single points on those structures. optB88-vdW is close kin to rev-vdW-DF2, so their agreement shows little. RPBE has no dispersion, so it binds large fragments too weakly, to the slab and to each other. A star marks what is adsorbed. Energies are electronic, with no zero-point energy unless they say so. PET-MAD ran with D3 dispersion. The slab is Rh120, with its lowest 60 atoms held, in a cell of 1.78 nm² by 27.5 Å, with a dipole correction. Its k-mesh is 2×2 shifted for structures and 2×2 shifted for energies, which are extrapolated from a Gaussian smearing of 0.2 eV. Each energy had a search for lower electronic states. rev-vdW-DF2's also tested for a magnet, and the other methods have spin only where it found one. In a bond or a structure the slab's atoms are marked (s) and the layer's (l), and z is from the slab's highest atom under the layer alone. Atoms count as bonded within 1.22 times the sum of their covalent radii plus 0.1 Å, and hollows of different stacking aren't told apart. Wavenumbers are with the slab held still, so by the reduced mass the stretch of a bond to one of its atoms is too low, by up to about half where that atom is much the lighter. The layer is held still too, so the stretch of a heavy atom's bond to one of its light atoms can be several times too low. The layer's copies are spectators, and whatever the equation names is added to them. Every structure has that same count, which stay whole on the slab but are arranged anew, and its energy is taken against the layer alone, as its own search arranged it, which needn't be the lowest way. What is added can squeeze the spectators into the rest of a small cell, which can cost more than on a wide face at this coverage. Only a metal atom that is added, bare or in a complex, may bond to spectators, and not if one of its ligands is their like. Any other bond to one counts as another species, and so as another step. Whether such a layer would form, or last at a process's temperature, isn't tested here. Each reactant and product is at its lowest found, in a cell of its own with the whole layer. But Rh(MeCp)(chd)* was sought by landing the free molecule, so a lower form may lie behind a barrier. A path may pass through such a form, and the values still count from the given one.", "the_layer_alone_in_rev-vdW-DF2": {"copies_by_their_bonds": {"H to 2 Rh": 10, "H to 3 Rh": 10}}, "search": "The learned potential PET-MAD began 32 scans, tried tops in 64 further arrangements of the spectators, and refined the lowest. DFT tried 3 of its lowest paths, and a lower one may exist. Moves between sites, of the spectators too, are taken to be faster than the step.", "known_errors": ["Against 15 barriers of small molecules on Ru, Rh, Ir and NiAl, derived from measurements (three are those of functionals that match molecular beams, one of them RPBE), the mean absolute error was 0.41 eV (46% of the mean size) in rev-vdW-DF2, 0.50 (55%) in r²SCAN+rVV10, 0.35 (39%) in optB88-vdW and 0.16 (18%) in RPBE. On average rev-vdW-DF2 put the 7 from the gas 0.56 eV (77%) too low, the 5 splittings on the surface 0.29 eV (31%) too low and the 3 recombinations 0.28 eV (22%) too high. In rev-vdW-DF2, 29 differences between them of over 0.2 eV (0.87 on average) were 58% off, and 86% had the right sign. So rev-vdW-DF2 missed our pass mark (0.2 eV and 25%, with differences under 50% off and 85% right in sign). RPBE met it. Trends between faces are barely tested. No measured case had a halogen, a precursor or a large ligand, or was on Mo or a silicide.", "In all 26 whole reactions that were checked against tabulated enthalpies (of metal halides, carbonyls and RuO₄), all four methods put the way from the gaseous precursor to the film too far uphill, by a mean 1.6 to 1.9 eV a molecule (47% to 57% of the mean size). Their spread doesn't show this error, and how it's shared among the steps is unknown.", "That check is of clean faces. Among spectators only two values were checked, water's binding among O on Ru and CO's barrier to burning among O on Rh (with 0.44 of a layer, against the measured 0.5), and the mean absolute error was 0.18 eV (20% of the mean size) in rev-vdW-DF2, 0.33 (37%) in r²SCAN+rVV10, 0.18 (21%) in optB88-vdW and 0.27 (30%) in RPBE. These are too few for a pass.", "A lower arrangement may exist. A fragment that is no step's reactant has seldom had such a start.", "Of 161 random states and tops on covered faces, a search twice as long from another seed found one lower by over 0.1 eV for 29 (18%), by 1.12 eV at most, and only a higher one for 25. It found one for 1 of the 2 that had none.", "In 14 random cases with no spin in the narrower cells, VASP's r²SCAN+rVV10 gave the saddles' heights over their two ends within 0.008 eV of this program's on average (1.0% of their mean size), and 0.04 eV at worst."], "outcome": "The top is a saddle that was converged on DFT's forces, with a negative curvature along its mode. DFT relaxations from its two sides gave the structures before and after it. Those could stop at 0.05 eV/Å, so either may be a shelf and no true minimum.", "top_above_the_reactants_eV": {"covered": {"rev-vdW-DF2": 0.23, "r²SCAN+rVV10": 0.29, "optB88-vdW": 0.13, "RPBE": -0.15, "range": "0.44 eV, 220% of their mean size (0.16 eV without RPBE)"}, "clean": {"rev-vdW-DF2": 0.05, "r²SCAN+rVV10": 0.05, "optB88-vdW": 0.04, "RPBE": 0.02}}, "top_above_the_free_molecule_eV": {"covered": {"rev-vdW-DF2": -2.13, "r²SCAN+rVV10": -2.77, "optB88-vdW": -2.07, "RPBE": 0.79, "range": "3.56 eV, 184% of their mean size (0.70 eV without RPBE)", "signs": "differ, but only by RPBE's"}, "clean": {"rev-vdW-DF2": -3.26, "r²SCAN+rVV10": -3.91, "optB88-vdW": -3.19, "RPBE": 0.05}}, "rise_of_the_top_from_the_clean_face_eV": {"rev-vdW-DF2": 1.13, "r²SCAN+rVV10": 1.14, "optB88-vdW": 1.12, "RPBE": 0.74, "range": "0.40 eV, 39% of their mean size (0.02 eV without RPBE)", "signs": "agree"}, "entrance": "PET-MAD pressed the molecule through the layer onto the slab and lifted it off in several ways, and DFT relaxed only the highest point of the lowest one or two, with the height of its centre held and springs that keep its bonds from stretching far, which can raise it. A point whose layer then moved by over 0.8 Å is passed over, so the easiest way in may be lower. It lay 3.5 Å from the slab, and at -0.59 eV against the free molecule in rev-vdW-DF2. So no clear barrier over the gas was seen, but the potential may hide one further in.", "rates": {"about": "By transition-state theory, at kT/h over the highest in free energy of the top and the two sides, with no tunnelling, diffusion or count of equivalent paths. Where two fragments meet, a constant is per site, and is to be multiplied by both coverages. The adsorbate's atoms vibrate harmonically on a rigid slab, with imaginary modes and those under 50 cm⁻¹ raised to that, which understates the entropy of what is loosely bound. They leave out the layer's own vibrations and the entropy of its arrangements. The products apart have no energy here, so no rise to them is counted.", "°C": [200, 300, 400], "forward": {"rev-vdW-DF2_zero_point_change_to_the_top_eV": 0.0, "rev-vdW-DF2_prefactor_over_the_top_at_300_°C_per_s": "8.2e+12", "log10_rate_constant_per_s": {"rev-vdW-DF2": [10.5, 11.0, 11.3], "r²SCAN+rVV10": [9.8, 10.4, 10.8], "optB88-vdW": [11.5, 11.8, 12.0], "RPBE": [13.0, 13.1, 13.1], "range": [3.2, 2.7, 2.3], "range_without_RPBE": [1.7, 1.4, 1.2]}}, "from_the_gas": {"about": "Of an ideal gas that is trapped at every collision, and then either leaves or takes this step, on 15 sites a nm². It assumes a free way to where the path begins, which may be a ready hole in the layer, so the real chance may be orders of magnitude lower.", "collisions_per_site_and_s_at_10_Pa": [5000.0, 4500.0, 4200.0], "log10_chance_per_collision_if_the_way_in_is_free": {"rev-vdW-DF2": [0.0, 0.0, 0.0], "r²SCAN+rVV10": [0.0, 0.0, 0.0], "optB88-vdW": [0.0, 0.0, 0.0], "RPBE": [-16.2, -14.4, -13.0], "range": [16.2, 14.4, 13.0], "range_without_RPBE": [0.0, 0.0, 0.0]}}}, "in_rev-vdW-DF2": {"apart": {"Rh(MeCp)(chd)*": "Rh to 5 Rh; C to 1 Rh (×4)"}, "along_the_path": {"before": {"eV_against_the_top_on_the_structures_mesh": -0.01, "parting_Rh1–C9_Å": 2.46, "bonded": "Rh to 4 Rh; C to 1 Rh (×5)"}, "top": {"eV_against_the_top_on_the_structures_mesh": 0.0, "parting_Rh1–C9_Å": 2.61, "bonded": "Rh to 4 Rh; C to 1 Rh (×5)"}, "after": {"eV_against_the_top_on_the_structures_mesh": -0.76, "parting_Rh1–C9_Å": 4.0, "bonded": "Rh to 5 Rh; C to 1 Rh (×5); Rh to a spectator's H"}}, "at_the_top": {"bonds_to_the_slab_Å": {"Rh1–Rh(s)": [2.67, 2.69, 2.77, 3.0], "C6–Rh(s)": [2.12], "C7–Rh(s)": [2.19], "C9–Rh(s)": [2.19], "C11–Rh(s)": [2.17], "C13–Rh(s)": [2.21]}, "own_bonds_Å": {"C2–C6": 1.5, "C6–C7": 1.47, "C7–C9": 1.44, "Rh1–H10": 1.95, "C9–C11": 1.5, "C6–C13": 1.45, "C11–C13": 1.5, "Rh1–C15": 2.16, "Rh1–C17": 2.15, "C15–C17": 1.43, "Rh1–C19": 2.25, "C17–C19": 1.41, "C19–C21": 1.51, "C21–C24": 1.54, "Rh1–C27": 2.24, "C15–C27": 1.42, "C24–C27": 1.51}, "bader_charge_e": 0.13, "bader_charges_e": {"Rh1": 0.26, "C2": 0.04, "C6": -0.06, "C7": -0.1, "C9": -0.12, "C11": -0.09, "C13": -0.1, "C15": -0.08, "C17": -0.07, "C19": -0.07, "C21": 0.05, "C24": 0.05, "C27": -0.08}, "work_function_eV": {"the_layer_alone": 5.7, "with_it": 4.36}, "wavenumbers_cm-1": "29i 61 69 85 97 103 113 137 172 192 200 213 222 259 278 306 310 342 375 413 511 526 537 553 558 614 738 767 785 790 809 813 835 841 870 878 893 906 914 926 965 971 982 990 997 1002 1050 1055 1112 1129 1137 1159 1169 1201 1216 1253 1259 1286 1302 1322 1354 1379 1391 1418 1419 1421 1428 1451 1464 2765 2859 2905 2907 2920 2954 2971 2973 3006 3013 3024 3052 3057 3063 3075", "to_the_nearest_spectators_Å": ["H16–H(l) 2.07", "H28–H(l) 2.63", "H18–H(l) 2.81"], "structure_Å": "Rh1 0.00 0.00 1.12; C2 -3.37 4.76 3.01; H3 -2.89 4.75 4.01; H4 -4.34 4.25 3.09; H5 -3.55 5.81 2.73; C6 -2.47 4.08 2.02; C7 -2.16 2.65 2.08; H8 -2.64 2.00 2.82; C9 -0.87 2.43 1.49; H10 -0.14 1.74 1.97; C11 -0.26 3.75 1.11; H12 0.58 4.03 1.78; C13 -1.39 4.71 1.28; H14 -1.20 5.78 1.36; C15 1.12 -1.42 2.29; H16 1.68 -2.22 1.81; C17 -0.28 -1.57 2.57; H18 -0.82 -2.47 2.27; C19 -0.93 -0.43 3.11; H20 -2.02 -0.46 3.16; C21 -0.23 0.44 4.13; H22 -0.36 -0.02 5.12; H23 -0.74 1.42 4.19; C24 1.27 0.63 3.80; H25 1.90 0.31 4.65; H26 1.51 1.70 3.65; C27 1.68 -0.16 2.58; H28 2.69 0.05 2.20; Rh(s) 0.00 -0.70 -1.49; Rh(s) 1.82 1.03 -0.70; Rh(s) -2.39 1.56 0.19; Rh(s) -2.12 -1.14 -0.04; Rh(s) -3.13 4.22 0.01; Rh(s) 1.14 3.72 -0.56; H(l) 3.12 -2.83 0.44; H(l) 4.46 1.61 1.03; H(l) -0.91 -4.97 1.01"}}, "notes": ["On the clean face, the reactants are still whole on both sides of the saddle, so it only changes how they're bound.", "Where a top lies below the reactants or the products, the barrier is only the rise to the higher of those.", "In RPBE the reactant lies above the free molecule at this structure, so barriers and rates from that state mean little there."], "doubts": ["Some of these results are doubtful; see the notes after them."], "notes_on_the_results": {"doubts": ["Rh(MeCp)(chd)* has a ring that lies on the surface, and holds its Rh by only one carbon, so it's well on the way to splitting.", "Rh(MeCp)(chd)* on the clean face has a ring that lies on the slab, and holds its Rh by only one carbon, so it's well on the way to splitting."]}, "run_times": ["a search for a fragment's layers with the learned potential PET-MAD (162 atoms): 3,652 s on 16 vCPUs (AMD EPYC).", "anneals by molecular dynamics, and relaxations with a learned potential, and not DFT (140 atoms): 106 s on one shared H100.", "relaxations with a learned potential, and not DFT (140 atoms): 1 s on one shared H100.", "rev-vdW-DF2 relaxation of a slab in our DFT code, 4 runs (140 atoms): 114 to 231 s each on 16 vCPUs (AMD EPYC).", "rev-vdW-DF2 single point on a slab in our DFT code, with a search for lower electronic states, 4 runs (140 to 168 atoms): 77 to 1,601 s each on 16 vCPUs (AMD EPYC, Intel Xeon).", "a search for a fragment's poses with the learned potential PET-MAD (148 atoms): 2,821 s on 16 vCPUs (AMD EPYC).", "a search for a step's saddles with the learned potential PET-MAD, 2 runs (148 to 168 atoms): 2,049 to 2,110 s each on 16 vCPUs (AMD EPYC).", "a search for a fragment's poses among spectators with the learned potential PET-MAD (168 atoms): 1,976 s on 16 vCPUs (Intel Xeon).", "rev-vdW-DF2 search for a saddle and its ends in our DFT code, with the learned potential PET-MAD choosing the steps (168 atoms): 3,142 s on 16 vCPUs (AMD EPYC).", "r²SCAN+rVV10 single point on a slab in our DFT code, with a search for lower electronic states, 2 runs (140 to 168 atoms): 224 to 322 s each on 16 vCPUs (AMD EPYC).", "optB88-vdW single point on a slab in our DFT code, with a search for lower electronic states, 2 runs (140 to 168 atoms): 86 to 266 s each on 16 vCPUs (AMD EPYC, Intel Xeon).", "RPBE single point on a slab in our DFT code, with a search for lower electronic states, 2 runs (140 to 168 atoms): 63 to 94 s each on 16 vCPUs (AMD EPYC).", "rev-vdW-DF2 force constants of an adsorbate by finite differences in our DFT code, 5 runs (168 atoms): 1,646 to 2,483 s each on 16 vCPUs (AMD EPYC)."]}